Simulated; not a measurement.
{"formula": "LaNi4B", "space_group": "P6/mmm", "property": "electron–phonon coupling and superconductivity", "method": {"name": "Harmonic phonons and their coupling to the electrons by linear response in r²SCAN, without spin–orbit coupling, and then the isotropic Eliashberg equations, with an assumed μ* of 0.13, the conventional value (arXiv:cond-mat/9604124), which we take at the phonons' root mean square energy", "program": "dft", "known_error": "In our tests on 39 superconductors it gave 0.3 to 5.5 times the measured transition temperature, and typically 1.3 times, on 20 its λ was typically 1.5 times the value inferred from experiment, and a few metals that hardly superconduct, or don't, got transitions of up to 12 K."}, "notes": ["The mesh of phonons stands for a supercell 14 Å wide. The electrons' smearing of 0.4 eV, with which the phonons were calculated, can hide a weak charge-density wave. For the sums over the Fermi surface, the phonons and their coupling were interpolated onto a much denser mesh.", "A transition temperature of zero means that none was found down to 0.1 K."], "caution": "Some of these results are doubtful; see the notes after them.", "values": {"electron_phonon_coupling_lambda": 0.26, "lambda_by_the_element_that_moves": {"La": 0.07, "Ni": 0.17, "B": 0.02}, "three_lowest_branches_share_of_lambda_percent": 16, "most_strongly_coupled_share_of_the_zone_that_gives_half_of_lambda_percent": 47, "superconducting_temperature_K": 0.0, "superconducting_temperature_at_other_mu_star_K": {"0.10": 0, "0.16": 0}, "superconducting_temperature_anisotropic_K": 0.0, "sommerfeld_coefficient_with_phonon_enhancement_mJ_per_K2_per_mol_of_formula_units": 7.2, "states_of_both_spins_at_fermi_level_per_eV_per_atom": 0.4, "plasma_energy_eV": 3.4, "root_mean_square_fermi_speed_1e6_m_per_s": 0.37, "coupling_weighted_logarithmic_mean_phonon_energy_meV": 18, "coupling_weighted_root_mean_square_phonon_energy_meV": 26, "lambda_times_mean_square_phonon_energy_meV2": 180, "phonon_energy_below_which_half_of_lambda_lies_meV": 17, "highest_phonon_energy_meV": 72}, "structure": {"cell": {"a": 5.074, "c": 6.931}, "sites": [["La", "1a", 0, 0, 0], ["La", "1b", 0, 0, 0.5], ["Ni", "2c", "1/3", "2/3", 0], ["Ni", "6i", 0.5, 0, 0.2946], ["B", "2d", "1/3", "2/3", 0.5]], "relaxed_in": "r²SCAN", "starting_structure": "a calculated one from the Materials Project"}, "ground_state": {"method": "r²SCAN", "program": "dft", "energy_above_hull_meV_per_atom": 0, "magnetic_order": "none"}, "notes_on_the_results": {"notes": ["With an eighth of the points on the mesh for the Fermi surface, λ comes out 7% lower. That is usually mostly the coarser mesh's own error, and no error bar. The full mesh's density of states is within 3% of the converged one. The phonons' own mesh wasn't refined. At q = (0.5, 0, 0) and q = (0.5, 0, 0.5) in the reciprocal axes of the cell that is given, where a distortion would double the primitive cell, the phonons are merely interpolated, so an instability there could be missed."]}, "run_times": {"this_property": ["r²SCAN single point, 2 runs (12 atoms): 12 s (100 k-points) and 22 s (700 k-points) on 4 vCPUs (AMD EPYC).", "r²SCAN relaxation (12 atoms, 384 k-points, 2 steps): 8 s on 16 vCPUs (AMD EPYC).", "r²SCAN DFPT electron–phonon coupling with its ground state, Boltzmann resistivity and Eliashberg equations (12 atoms, 144 k-points, 18-point q-mesh, 3,888-point fine k- and q-mesh): 3.4 h on 60 vCPUs (Intel Xeon).", "Together these used 203 vCPU-hours."]}}